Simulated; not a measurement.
{"formula": "AgTe2F9", "space_group": "P-1", "property": "relaxed structure and formation energy", "method": {"name": "r²SCAN", "program": "our DFT code", "known_error": "On layered and molecular crystals in our tests, it missed measured formation enthalpies by 0.09 eV per atom on average, and without dispersion forces made volumes 4% too large. Its competing phases and elements may have used any of our builds. Put on one zero, their energies agreed within 0.13 meV per atom in nine of ten, but about one magnetic run in fifty ended in another state."}, "notes": ["A learned potential took the relaxation's first steps, and DFT finished it. No distortion of lower symmetry was looked for, except any that an order of spins or orbitals brings, so the crystal may be unstable against one.", "The values with spin–orbit coupling rest on a further run, with no atom moved. All the others leave it out. In our tests on six compounds, our DFT code and VASP differed by 0.01 eV per atom on average in the coupling's effect on the formation energy.", "The hull is built from a list of measured and predicted phases of these elements, in the same method. Most of those were relaxed by a learned potential and then loosely by DFT, which in a few left the potential's cell as it was.", "In our tests the cohesive energies of 22 transition metals missed by 0.4 eV per atom on average, and a compound carries its elements' errors in proportion.", "A label such as Te1 counts that element's sites, in the structure's order.", "The formation energy is relative to fcc Ag, trigonal Te and F₂ molecules.", "Our list of phases has no other structure of this formula, so none was compared.", "r²SCAN puts Cu's and Ag's filled d levels too high, so such a compound's gap is typically 1 to 2 eV too narrow, and can close.", "With spin–orbit coupling a gap in r²SCAN is usually too narrow, so it needn't be nearer the real one than the gap without."], "values": {"formation_energy_eV_per_atom": -2.075, "energy_above_hull_meV_per_atom": 0, "cohesive_energy_eV_per_atom": 3.35, "band_gap_eV": 4.13, "gap_is_direct": false, "least_direct_gap_eV": 4.14, "density_g_per_cm3": 4.94, "volume_Å3_per_atom": 14.95, "magnetic_order": "none", "formation_energy_with_spin_orbit_eV_per_atom": -2.062, "band_gap_with_spin_orbit_eV": 3.9, "least_direct_gap_with_spin_orbit_eV": 3.91, "dimensions_of_bonding": 2, "is_polar": false, "nearest_neighbours_Å": {"Te–F": 1.88, "Ag–F": 2.52}, "neighbours": {"Ag": "9 F at 2.52 to 2.84 Å [2 more F at 3.28 to 3.31 Å]", "Te1": "5 F at 1.88 to 2.03 Å", "Te2": "4 F (2 at 1.88, 1 at 1.98 and 1 at 1.99 Å)", "F1, F2, F5, F7 and F9": "1 Te at 1.88 to 2.02 Å and 1 Ag at 2.52 to 2.68 Å (Te–F–Ag 100 to 163°)", "F3 and F8": "1 Te at 1.96 to 1.99 Å and 2 Ag at 2.53 to 2.84 Å", "F4 and F6": "1 Te at 1.98 to 2.03 Å"}, "lowest_mixture_of_other_formulas": [{"formula": "AgTeF5", "space_group": "Pnma", "share_of_atoms": 0.583, "formation_energy_eV_per_atom": -1.963, "structure_is_by_analogy": true}, {"formula": "TeF4", "space_group": "P2_12_12_1", "share_of_atoms": 0.417, "formation_energy_eV_per_atom": -2.231, "structure_is_from": "the Materials Project"}], "energy_above_that_mixture_meV_per_atom": -1}, "structure": {"cell": {"a": 4.638, "b": 9.09, "c": 9.272, "alpha": 110.75, "beta": 95.39, "gamma": 97.08}, "sites": [["Ag", "2i", 0.1264, 0.2481, 0.0476], ["Te", "2i", 0.1461, 0.424, 0.6968], ["Te", "2i", 0.3837, 0.9634, 0.6948], ["F", "2i", 0.0491, 0.4078, 0.3356], ["F", "2i", 0.1405, 0.5647, 0.1701], ["F", "2i", 0.1617, 0.9642, 0.8689], ["F", "2i", 0.2013, 0.7304, 0.4512], ["F", "2i", 0.2235, 0.2529, 0.7801], ["F", "2i", 0.2763, 0.0513, 0.4203], ["F", "2i", 0.3401, 0.8876, 0.1414], ["F", "2i", 0.3603, 0.5907, 0.8884], ["F", "2i", 0.478, 0.2049, 0.2636]], "relaxed_in": "r²SCAN", "before_relaxation": {"source": "a guess, made by putting other elements into another crystal's structure, and relaxing or resizing it with learned potentials", "space_group": "P-1", "cell": {"a": 4.682, "b": 9.161, "c": 9.217, "alpha": 111.41, "beta": 95.5, "gamma": 96.68}, "sites": [["Ag", "2i", 0.124, 0.2462, 0.0475], ["Te", "2i", 0.1459, 0.4212, 0.6965], ["Te", "2i", 0.3781, 0.9638, 0.6935], ["F", "2i", 0.0539, 0.41, 0.331], ["F", "2i", 0.1376, 0.57, 0.1681], ["F", "2i", 0.1423, 0.9667, 0.8641], ["F", "2i", 0.2023, 0.7323, 0.4565], ["F", "2i", 0.2247, 0.2489, 0.7762], ["F", "2i", 0.2806, 0.0597, 0.421], ["F", "2i", 0.3484, 0.887, 0.1373], ["F", "2i", 0.3617, 0.5861, 0.8905], ["F", "2i", 0.4902, 0.2008, 0.255]]}}, "notes_on_the_results": {"notes": ["Through its 9 F, Ag shares a face with 1 Te, an edge with 1 Ag, and corners with 2 Ag and 6 Te. Through its 5 F, Te1 shares a face with 1 Ag, and corners with 2 Ag. Through its 4 F, Te2 shares corners with 4 Ag.", "The strongest bonds, judged by their lengths, form layers, and the shortest contact between those is Te–F at 2.47 Å.", "No moments survive from a start with parallel spins.", "The band gap is indirect, from the zone-boundary point k = (0, 0, 0.5) to a point near k = (−0.37, 0.03, 0.59). The least direct gap lies at a point near k = (0.38, −0.02, 0.36). Here k is in the reciprocal axes of the conventional cell."]}, "run_times": {"relaxation_and_ground_state": ["The learned potential PET-MAD, first guess at the structure, which DFT may not use (24 atoms): 18 s on 4 vCPUs (AMD EPYC).", "Our DFT code, r²SCAN single point (24 atoms, 36 k-points, spin-polarised): 13 s on 16 vCPUs (AMD EPYC).", "Our DFT code, r²SCAN single point (24 atoms, 20 k-points): 11 s on 4 vCPUs (AMD EPYC).", "Our DFT code, r²SCAN relaxation, 2 runs (24 atoms): 23 s (128 k-points, 2 steps) and 26 s (36 k-points, 10 steps) on 16 vCPUs (AMD EPYC).", "Our DFT code, r²SCAN single point with band energies, 3 runs (24 atoms, 36 k-points): from 13 s (bands at 45 k-points) to 26 s (bands at 109 k-points) on 16 vCPUs (AMD EPYC), summing to 55 s.", "Our DFT code, r²SCAN+SOC single point with band energies, 2 runs (24 atoms, 20 k-points): 26 s (with a search for the band edges over many further k-points) and 34 s (bands at 15 k-points) on 16 vCPUs (AMD EPYC).", "Together these used 49 vCPU-minutes."]}}